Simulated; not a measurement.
{"property": "binding of a point defect to a dislocation", "host": "CdTe", "host_structure": "zinc-blende", "dislocation": "30° Shockley partial", "burgers_vector": "1/6⟨112⟩, 2.68 Å long", "line": "⟨110⟩", "glide_plane": "{111}", "core": "Cd core", "form": "glide set, unreconstructed", "defect": "F in place of Te", "series": ["Substitutes for Te, and its vacancy, at the 30° Shockley partial (Cd core) in CdTe, by defect", "F in place of Te at the dislocations of CdTe, by dislocation"], "definition": "The defect's energy in the perfect crystal less that at its best place found at the core, each over the same cell without it, so that a positive value means attraction. The defect is defined by the atoms added and removed, and may take any shape. The main value has the Fermi level at the middle of each method's own gap, and on each side the charge that HSE06 makes stable there, among those found. The cores' own bands keep their filling.", "cell": "A periodic cell of 576 atoms, 18.5 Å long along the line, has two straight dislocations of opposite sign, joined by a ribbon of intrinsic stacking fault. Each lies 22 Å from the nearest other, and the cell was strained to cancel its mean stress, except along the line. The two cores are chemically unlike, and can carry opposite charges, which shifts each one's electrostatic potential. One dislocation takes the defect.", "method": "Plane-wave PAW DFT in our DFT code, at 0 K, with no vibrations or spin–orbit coupling. Every run has a cutoff of 330 eV (the middle of its fade, and below the program's default for many elements), with our DFT code's larger frozen core for Cd and Te, and Gaussian smearing of 0.01 eV. r²SCAN relaxed the structures, at its own lattice. The values in HSE06 and a dielectric-dependent r²SCAN hybrid (13.3% exact exchange, which is 1/ε∞ in r²SCAN) are single points on those. Each supercell's energy follows our DFT code's search for lower electronic states, magnetic ones included. The reference is a perfect supercell of 576 atoms with the same length along the line. Forces are under 0.02 eV/Å, at the k-point (¼, ¼, ¼). Charged cells have Kumagai and Oba's correction, with r²SCAN's static permittivity (a mean of 10.7), and the two cells are aligned by the potential at the atoms farthest from the cores. A charge counts only where our own test finds its carriers bound to the defect, and not spread through the cell or along a core. A carrier that only a hybrid's own relaxation would trap is missed.", "search": "At the core the learned potential PET-MAD made 57 relaxations, from unlike sites and from random leaps. At each charge of the main search another learned potential relaxed 37 starts. DFT relaxed 23 structures: the lowest of those and some sites picked for their strain or bonding, and at other charges its own lowest and some with a bond opened. The perfect crystal was searched likewise, with 13 in DFT.", "known_errors": "This kind of calculation missed its small check against measurements. In Si, r²SCAN binds neutral O 44% and neutral B 90% more strongly than measured, and neutral Au 53% more weakly, though measurements average over sites. A weaker check of sites, mostly against images of nitride alloys, passed with 9 of 10: in eight cases in GaN, AlN and diamond (four from one experiment) r²SCAN puts the solute on the observed side of the core, as its size alone would, and in GaN it picks the dislocation that gathers more Al, but not the one that gathers more Mg. Binding energies in other hosts, and the charge levels, are unchecked. In 15 repeats, a cell with 1.8 times the atoms changed r²SCAN's binding by 0.025 eV (3%) on average, and by up to 0.08 eV (20%) for a charged dopant in GaAs. In 5, a longer line changed it by 0.016 eV (1%) on average. In 29 random cases, two searches from different seeds, one twice as wide and neither with exchanges of atoms, gave main values within 0.05 eV in 25. For a vacancy and an interstitial in SiC they differed by 0.6 and 0.7 eV (19 and 66%). In 6 cases the energy at some charge differed by over 0.1 eV, so the other charges and the levels are less sure. On 67 bindings in 14 semiconductors, r²SCAN in VASP differed by 0.024 eV (2%) on average, and at most by 0.18 eV (43%), for Cu in InP. That leaves out five in which VASP ended in another spin state, and those in which it gave no value. In 58 tests of r²SCAN, PBEsol and RPBE on small cells, these settings gave forces within 0.5% of those at 600 eV with the default cores.", "doubts": ["A charged defect's binding here includes the electrostatic potential of a charged line, which depends on the distance to the other core, and in a real crystal on its screening.", "Some of these results are doubtful; see the notes after them."], "charge": {"at_the_core": 1, "in_the_perfect_crystal": 1}, "binding_energy_eV": {"r²SCAN": 0.01, "HSE06": 0.0, "dielectric-dependent r²SCAN hybrid": 0.01}, "agreement": "At least one is within 0.03 eV of zero, so the sign is unsure. They span 0.01 eV, or 150% of their mean size.", "by_charge": {"+1": {"r²SCAN at the core": "2 Cd at 2.17–2.20 Å, 0.0 μB", "r²SCAN in the perfect crystal": "2 Cd at 2.21 Å, 0.0 μB", "binding_eV": {"r²SCAN": 0.01, "HSE06": 0.0}}, "0": {"r²SCAN at the core": "3 Cd at 2.31–2.39 Å, 1.0 μB", "r²SCAN in the perfect crystal": "3 Cd at 2.37 Å, 0.9 μB, and metastable, as freeing carriers to a band gains 0.30 eV"}, "−1": {"r²SCAN at the core": "3 Cd at 2.28–2.33 Å, 0.0 μB", "r²SCAN in the perfect crystal": "2 Cd at 2.20 Å, 0.0 μB", "binding_eV": {"r²SCAN": 1.08, "HSE06": 1.12}}, "−3": {"r²SCAN at the core": "leaves electrons in a band", "r²SCAN in the perfect crystal": "leaves electrons in a band"}}, "charge_levels": {"about": "Transitions between the charges that count, in eV above the perfect crystal's valence edge, so with no shallow, hydrogen-like ones. HSE06 has only the charges that r²SCAN makes stable, or nearly so, in or near its gap, at the core or in the crystal. The core's are given only within the window in which the clean core stays neutral, as judged by the clean array's bands and by opening or forming a bond to trap two carriers, with like trials of one.", "r²SCAN": {"crystal's_gap": 1.17, "in_the_perfect_crystal": {"+1/−1": 1.07}, "window": [0.36, 1.12], "at_the_core": {"+1/−1": 0.54}, "binding_eV_with_the_Fermi_level_at_the_window's_ends": [0.01, 1.08]}, "HSE06": {"crystal's_gap": 1.52, "in_the_perfect_crystal": {"+1/−1": 1.46}, "window": [0.38, 1.46], "at_the_core": {"+1/−1": 0.9}, "binding_eV_with_the_Fermi_level_at_the_window's_ends": [0.0, 1.12]}}, "by_place": {"about": "r²SCAN's binding at each unlike place that it relaxed, with the charge +1 there and in the perfect crystal.", "columns": ["x from the core's middle (Å)", "y", "the clean site's volume (% over the crystal's)", "nearest atoms", "binding (eV)"], "rows": [[-11.1, 9.7, 0.0, "2 Cd at 2.21 Å", 0.02, "between the dislocations"], [3.7, 2.1, 0.2, "2 Cd at 2.17–2.20 Å", 0.01], [0.4, 2.6, -1.3, "3 Cd at 2.23–2.44 Å", -0.05], [4.4, 3.2, 0.2, "2 Cd at 2.18–2.20 Å", -0.07], [-3.1, 2.2, -0.5, "2 Cd at 2.19–2.20 Å", -0.09], [-0.1, -4.3, 3.2, "2 Cd at 2.19–2.20 Å", -0.1], [2.1, -0.4, 3.3, "2 Cd at 2.13–2.22 Å", -0.13], [-0.9, -0.2, 2.2, "2 Cd at 2.14–2.26 Å", -0.16], [3.4, 3.3, 0.2, "2 Cd at 2.20–2.22 Å", -0.18]]}, "structures_in_r²SCAN": {"about": "Of the main states. Atoms are given in Å from the guest, with z along the line, and at the core y normal to {111}. The crystal's nearest neighbours are 2.84 Å apart. A Löwdin charge depends on its basis, and suits only a comparison of the two places.", "clean_core": {"period_ang": 4.64, "in_9.27_ang_of_line": {"rings_of_3_4_5_or_7_atoms": {}, "atoms_without_their_four_usual_neighbours": {"Cd bonded to 3 Te": 2}}, "shortest_and_longest_bonds_ang": {"Cd–Te": [2.75, 2.91]}, "least_and_greatest_bond_angle_deg": [93, 125]}, "at_the_core": {"ang_from_the_core's_middle": 4.2, "side": "the extra half-plane's (compressed)", "clean_site's_Voronoi_volume_percent_over_the_crystal's": 0.2, "clean_site's_neighbours": {"Cd": 4}, "electron's_potential_energy_at_the_clean_site_over_the_far_atoms'_eV": -0.24, "nearest_atoms": "2 Cd at 2.17–2.20 Å", "ang_off_its_site": 1.05, "host_atoms_that_moved_over_0.3_bonds": 0, "Lowdin_charge_e": -0.77, "moment_added_to_the_cell_muB": 0.0, "charge_correction_eV": 0.06, "atoms": ["F 0.00 0.00 0.00", "Cd 0.03 -2.17 0.17", "Cd -0.88 1.39 -1.46", "Te -3.60 0.71 -1.06", "Te 0.36 0.50 -3.83", "Cd 3.52 1.74 0.63", "Te -1.39 -3.27 -2.05", "Te 2.62 -3.19 0.40", "Te -1.27 -3.13 2.59", "Cd -3.72 -2.04 -1.23", "Cd -1.27 1.92 3.85", "Te -0.89 4.22 -1.30", "Te 4.30 0.52 -1.72", "Cd 0.10 -2.28 -4.32", "Cd 4.06 -2.33 -1.90"]}, "in_the_perfect_crystal": {"nearest_atoms": "2 Cd at 2.21 Å", "ang_off_its_site": 0.9, "host_atoms_that_moved_over_0.3_bonds": 0, "Lowdin_charge_e": -0.77, "moment_added_to_the_cell_muB": 0.0, "charge_correction_eV": 0.07, "atoms": ["F 0.00 0.00 0.00", "Cd -1.45 0.47 -1.60", "Cd 2.11 0.47 0.44", "Te -0.32 -0.53 -3.99", "Te 2.26 3.28 0.62", "Te -1.67 3.28 -1.65", "Te 3.61 -0.53 -1.73", "Cd -0.37 -3.99 0.63", "Cd -2.01 0.65 3.47", "Te 3.48 -0.49 2.80", "Te -4.17 -0.49 -1.60", "Cd 0.98 4.28 -1.71", "Cd 2.35 0.43 -4.08", "Te -1.70 3.34 2.95", "Te 1.01 -4.32 -1.75"]}}, "notes_on_the_results": {"doubts": ["The defect is hardly bound or is repelled, so the value is only that of the best place tried, 4 Å from the core's middle, and would tend to zero farther out."]}, "run_times": ["r²SCAN relaxation of the host alone in the dipole's cell, with a search for lower electronic states, in our DFT code (576 atoms): 81 s on one H200.", "a search of a defect's sites and shapes, with the learned potential PET-MAD, 2 runs (576 atoms): 193 to 300 s each on 16 vCPUs (AMD EPYC 9755).", "r²SCAN relaxation of the defect in the dipole's cell, with a search for lower electronic states, in our DFT code, 23 runs (576 atoms): 73 to 306 s each on one H100.", "relaxations with a learned potential, and not DFT, 8 runs (576 atoms): 3 to 11 s each on one shared H100.", "r²SCAN relaxation of the host after the guest has left, in the dipole's cell, with a search for lower electronic states, in our DFT code, 4 runs (576 atoms): 84 to 107 s each on one H100.", "HSE06 single point of the defect in the dipole's cell, with a search for lower electronic states, in our DFT code, 2 runs (576 atoms): 167 to 168 s each on one H100.", "HSE06 single point of the host alone in the dipole's cell, with a search for lower electronic states, in our DFT code (576 atoms): 143 s on one H200.", "r²SCAN relaxation of carriers that the clean core traps, in the dipole's cell, with a search for lower electronic states, in our DFT code, 2 runs (576 atoms): 77 to 381 s each on one H200.", "r²SCAN relaxation of carriers that the clean core traps, in the dipole's cell, with a search for lower electronic states, in our DFT code, 4 runs (576 atoms): 81 to 231 s each on one H100.", "dielectric-dependent r²SCAN hybrid single point of the defect in the dipole's cell, with a search for lower electronic states, in our DFT code (576 atoms): 255 s on one H100.", "dielectric-dependent r²SCAN hybrid single point of the host alone in the dipole's cell, with a search for lower electronic states, in our DFT code (576 atoms): 204 s on one H200.", "r²SCAN relaxation of the host alone in the perfect supercell, with a search for lower electronic states, in our DFT code (576 atoms): 61 s on one H100.", "r²SCAN relaxation of the defect in the perfect supercell, with a search for lower electronic states, in our DFT code, 13 runs (576 atoms): 72 to 186 s each on one H100.", "HSE06 single point of the defect in the perfect supercell, with a search for lower electronic states, in our DFT code, 2 runs (576 atoms): 173 to 190 s each on one H100.", "HSE06 single point of the host alone in the perfect supercell, with a search for lower electronic states, in our DFT code (576 atoms): 135 s on one H200.", "dielectric-dependent r²SCAN hybrid single point of the defect in the perfect supercell, with a search for lower electronic states, in our DFT code (576 atoms): 256 s on one H100.", "dielectric-dependent r²SCAN hybrid single point of the host alone in the perfect supercell, with a search for lower electronic states, in our DFT code (576 atoms): 201 s on one H200."]}